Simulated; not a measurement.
{"formula": "Ba3ZrRuO7", "space_group": "I4mm", "property": "surface energy and work function", "of": {"face": "(1 0 1)", "terminations": ["Ba, with O at 0.40 Å, Ba at 0.78 Å and O at 1.28 Å beneath it as cut", "O, with Ba at 0.34 Å, O at 0.85 Å and ZrO at 1.25 Å beneath it as cut"]}, "method": {"name": "r²SCAN on a slab", "program": "dft", "known_error": "In our r²SCAN tests on four faces of Fe and Ni, work functions were 0.25 to 1.0 eV too low, and Fe's mean surface energy matched measurement; other magnets' are untested."}, "notes": ["The slab was started in the crystal's magnetic order, and no other was tried at the face.", "The surface stress is rough: in our test on one face of a metal, it went from 0.8 to 1.9 N/m with the mesh and the thickness.", "The moments are sizes, for each element's outermost atoms, however deep those lie. Each is within a sphere whose radius is about 0.4 of its atom's shortest bond, so a change in that bond at the face changes the value by that alone.", "The cut breaks 26.5 Ba–O (2.76 to 2.99 Å), 2.2 Ru–O (2.06 Å) and 2.2 Zr–O (2.06 Å) bonds per nm², for the two new faces together.", "The slab's two sides differ, so its energy and stress are their means, and any pair of numbers is in the order of the terminations.", "The slab is bare and stoichiometric. A learned potential (PET-OMat) chose its cut and starting positions, from which r²SCAN relaxed it, with its middle held. A reconstruction may have been missed, and no other thickness was tried.", "The remaining notes are on the crystal's structure and ground state.", "Without a U, r²SCAN can turn an insulating oxide or halide with moments into a metal.", "r²SCAN can give a metal moments that are too large, or that the real one lacks, and can choose the wrong order."], "caution": "The crystal's structure or ground state is in some doubt; see the notes after the results.", "values": {"mean_surface_energy_J_per_m2": 1.05, "work_function_eV": [1.85, 3.12], "mean_tensile_surface_stress_averaged_over_directions_N_per_m": 1.9, "outer_atoms_move_out_from_slab_middle_A": [{"Ba": -0.18}, {"O": -0.23}], "moment_within_spheres_of_topmost_atoms_μB": [{"Ru": 1.47}, {"Ru": 1.3}], "their_moment_within_spheres_in_the_crystal_μB": [{"Ru": 1.11}, {"Ru": 1.11}]}, "structure": {"cell": {"a": 4.124, "c": 21.536}, "sites": [["Ba", "2a", 0, 0, 0], ["Ba", "2a", 0, 0, 0.1763], ["Ba", "2a", 0, 0, 0.369], ["Zr", "2a", 0, 0, 0.7773], ["Ru", "2a", 0, 0, 0.5845], ["O", "2a", 0, 0, 0.4925], ["O", "2a", 0, 0, 0.6775], ["O", "2a", 0, 0, 0.8748], ["O", "4b", 0, 0.5, 0.0853], ["O", "4b", 0, 0.5, 0.2765]], "relaxed_in": "r²SCAN", "starting_structure": "a calculated one, made by putting other elements into a structure from the Materials Project or the Crystallography Open Database and relaxing it with the learned potential PET-OMat", "slab": {"atoms": 48, "thickness_A": 16.2, "surface_cell": {"a": 4.13, "b": 11.16, "gamma": 79.3}}}, "ground_state": {"method": "r²SCAN", "program": "dft", "energy_above_hull_meV_per_atom": 22, "magnetic_order": "antiferromagnetic", "kind_of_order_is_decided_in_this_method": false}, "notes_on_the_results": {"notes": ["Another cut of this face gives 0.97 J/m², as the mean of its two sides.", "Another cut of this face gives 1.04 J/m², as the mean of its two sides.", "The remaining notes are on the crystal's structure and ground state.", "The magnetic order is undecided, since the lowest states are too close to rank with confidence.", "In its magnetic order, a distortion shifts atoms by up to 0.01 Å, which is averaged out in the structure that is given.", "The ground state leaves out spin–orbit coupling, which is strong on Ru, and can change or remove the moments, and with them the order and any gap."]}, "run_times": {"this_property": ["The learned potential PET-OMat, first guess at the structure, which DFT may not use (24 atoms): 12 s on 4 vCPUs (AMD EPYC).", "The learned potential PET-OMat, screening and relaxations of candidate slabs, 4 runs: from 79 s (at most 96 atoms, 1 face) to 5.1 min (at most 96 atoms, 8 faces) on 16 vCPUs, summing to 12 min.", "r²SCAN relaxation in a fixed cell, 6 runs (spin-polarised, cell with vacuum): from 63 s (24 atoms, 45 k-points, 5 steps) to 42 min (96 atoms, 20 k-points, 10 steps) on 16 vCPUs (Intel Xeon), summing to 1.9 h.", "r²SCAN single point, 11 runs (spin-polarised): from 2.8 min (24 atoms, 98 k-points, cell with vacuum) to 52 min (96 atoms, 35 k-points, cell with vacuum) on 16 vCPUs (Intel Xeon), summing to 2.3 h.", "Together these used 71 vCPU-hours.", "These runs were for 6 cuts of its faces together."]}}